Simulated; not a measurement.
{"formula": "Ti6ZnSn", "space_group": "P-6m2", "property": "Bader charges", "method": {"name": "r²SCAN, with Bader's analysis of the density", "program": "our DFT code", "known_error": "In our tests on over 100 crystals, our DFT code's and VASP's mean charges of an element differed by 0.01 e in the median, and by about 0.3 e at most, in perchlorates, where our DFT code's match a calculation with all the electrons."}, "notes": ["A Bader charge is not an oxidation state: in a salt it's usually smaller, and in an alloy it also counts how the atoms share the space.", "Our own script averages the atoms' charges, and gives any maximum of the density on a bond between two like atoms of a non-metal or metalloid to those atoms.", "Electrons between the atoms, as in an electride, count as an atom's unless the density has a maximum there.", "The values leave out spin–orbit coupling."], "caution": "The crystal's structure or ground state is in some doubt; see the notes after the results.", "structure": {"cell": {"a": 5.79, "c": 4.725}, "sites": [["Ti", "3j", 0.4999, 0.5001, 0], ["Ti", "3k", 0.8354, 0.1646, 0.5], ["Zn", "1a", 0, 0, 0], ["Sn", "1d", "1/3", "2/3", 0.5]], "relaxed_in": "r²SCAN", "starting_structure": "a calculated one from the Alexandria database"}, "values": {"mean_charges_e": {"Ti": 0.53, "Zn": -1.23, "Sn": -1.94}, "mean_basin_volumes_Å3": {"Ti": 14.7, "Zn": 20.8, "Sn": 28.1}}, "ground_state": {"method": "r²SCAN", "program": "our DFT code", "energy_above_hull_meV_per_atom": 30, "magnetic_order": "ferrimagnetic", "kind_of_order_is_decided_in_this_method": false}, "notes_on_the_results": {"notes": ["The remaining notes are on the crystal's structure and ground state.", "DFT often gives a metal weak moments that the real one lacks, so this one's may not be real."]}, "run_times": {"this_property": ["Our DFT code, r²SCAN single point with Bader charges (8 atoms, 1,100 k-points, spin-polarised): 2.5 min on 4 vCPUs (Intel Xeon)."]}}